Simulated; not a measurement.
{"fragment": "CH3CH", "formula": "C2H4", "face": "D0₂₃-ZrAl₃(110)", "about": "Part of a network of reactions for the thermal atomic layer deposition of ZrAl3 on itself. The slab was cut from the crystal at rev-vdW-DF2's lattice (a = 4.007, c = 17.296 Å), and is 8.6 Å thick, with its lowest 57% of atoms held and Al outermost. In rev-vdW-DF2 it had the lowest surface energy of 26 endings of 5 low-index faces that aren't polar, each in its smallest cell, at chemical potentials midway between those of the film's equilibria with its two neighbouring solids. In rev-vdW-DF2's tests of this slab with Cl, CO and an adatom, a finer k-mesh than the energies' moved an energy of adsorption by up to 0.03 eV (1.9%), a wider cell (where the site was the same) by 0.01 eV (0.7%), and more held layers by 0.05 eV (3.6%), where the percentages are of those energies' mean size. The film is taken to be this form of the crystal, though it may grow in another, or be amorphous.", "method": "Plane-wave PAW DFT. rev-vdW-DF2 made the structures and vibrations, from starts that learned potentials proposed, and r²SCAN+rVV10, optB88-vdW and RPBE are single points on those structures. optB88-vdW is close kin to rev-vdW-DF2, so their agreement shows little, and RPBE has no dispersion, so it binds large fragments too weakly. A star marks what is adsorbed. Each fragment is alone in its cell on a clean face, where a film that grows is crowded and rough. Energies are electronic, with no zero-point energy unless they say so. The slab is Al66Zr18, with its lowest 48 atoms held, in a cell of 1.47 nm² by 25 Å, with a dipole correction. Its k-mesh is 2×2 shifted for structures and 3×3 shifted for energies, which are extrapolated from a Gaussian smearing of 0.2 eV. Each energy had a search for lower electronic states. rev-vdW-DF2's also tested for a magnet, and the other methods have spin only where it found one. Free molecules and solids were relaxed in rev-vdW-DF2 too, in cells and meshes of their own, and each method has one cutoff for them and the slab. Atoms count as bonded within 1.22 times the sum of their covalent radii plus 0.1 Å, and hollows of different stacking aren't told apart. Wavenumbers are with the slab held still, so by the reduced mass the stretch of a bond to one of its atoms is too low, by up to about half where that atom is much the lighter.", "search": "The learned potential PET-MAD relaxed 40 starts, which were made by docking it at random sites. It then tried 16 changes to the lowest. Another learned potential relaxed 96 more starts. DFT relaxed 5 of the proposed structures.", "known_errors": ["Against 9 binding energies of H, O and small molecules on Ru, Rh and Ir, derived from measurements, the mean absolute error was 0.33 eV (29% of the mean size) in rev-vdW-DF2, 0.49 (43%) in r²SCAN+rVV10, 0.33 (29%) in optB88-vdW and 0.29 (25%) in RPBE. In rev-vdW-DF2, all of them were too strong. RPBE's error is mostly that of NH₃ and two alkanes, which it binds too weakly or not at all. In rev-vdW-DF2, 7 differences between them of over 0.2 eV (0.61 on average) were 25% off, and 100% had the right sign. So rev-vdW-DF2 missed our pass mark (0.2 eV and 25%, with differences under 50% off and 85% right in sign). Trends between faces are barely tested. No measured case had a halogen, a precursor or a large ligand, or was on Mo or a compound.", "A random 75 early fragments were searched again, about three times as hard and from another seed. In rev-vdW-DF2 that found a state over 0.1 eV lower (3% of a mean formation energy) in 6 of them, by at most 0.8 eV. The larger ones among them had had about 50 to 65 starts on PET-MAD, where later ones have 112."], "formation_energy_eV": {"reaction": "2 CH4(g) → CH3CH* + 2 H2(g)", "rev-vdW-DF2": 1.11, "r²SCAN+rVV10": 1.29, "optB88-vdW": 1.04, "RPBE": 1.67, "range": "0.63 eV, 49% of their mean size (0.25 eV without RPBE)", "signs": "agree"}, "in_rev-vdW-DF2": {"bonded": "C to 2 Al", "bonds_to_the_slab_Å": {"C1–Al(s)": [2.0, 2.0]}, "own_bonds_Å": {"C1–H2": 1.11, "C1–C3": 1.53, "C3–H4": 1.1, "C3–H5": 1.1, "C3–H6": 1.1}, "bader_charge_e": -1.38, "bader_charges_e": {"C1": -1.34, "H2": -0.01, "C3": 0.03, "H4": -0.02, "H5": -0.02, "H6": -0.03}, "work_function_eV": {"clean": 4.21, "with_it": 4.28}, "largest_move_of_a_slab_atom_Å": 0.17, "wavenumbers_cm-1": "82 143 171 251 430 453 739 913 982 1007 1190 1352 1424 1442 2892 2903 2945 2948", "poses_and_their_eV_above_it_on_the_structures_mesh": [["C to 2 Al", 0.0], ["C to 2 Al and 1 Zr; H to 1 Zr", 0.41], ["C to 2 Al and 1 Zr", 0.41], ["C to 2 Al and 1 Zr", 0.44]], "structure_Å": "C1 0.00 0.00 1.48; H2 0.70 -0.69 2.00; C3 -0.83 0.82 2.48; H4 -0.20 1.44 3.14; H5 -1.45 0.17 3.13; H6 -1.53 1.50 1.96; Al(s) -1.01 -1.09 0.14; Al(s) 1.08 1.03 0.14"}, "run_times": ["a search for a fragment's poses with the learned potential PET-MAD (90 atoms): 259 s on 16 vCPUs (Intel Xeon).", "relaxations with a learned potential, and not DFT (90 atoms): 14 s on one shared H100.", "rev-vdW-DF2 relaxation of a slab, 6 runs (84 to 90 atoms): 34 to 200 s each on 16 vCPUs (AMD EPYC, Intel Xeon).", "rev-vdW-DF2 single point on a slab, with a search for lower electronic states, 3 runs (84 to 90 atoms): 63 to 483 s each on 16 vCPUs (AMD EPYC, Intel Xeon).", "r²SCAN+rVV10 single point on a slab, with a search for lower electronic states, 2 runs (84 to 90 atoms): 99 to 242 s each on 16 vCPUs (AMD EPYC, Intel Xeon).", "optB88-vdW single point on a slab, with a search for lower electronic states, 2 runs (84 to 90 atoms): 56 to 60 s each on 16 vCPUs (AMD EPYC, Intel Xeon).", "RPBE single point on a slab, with a search for lower electronic states, 2 runs (84 to 90 atoms): 31 to 52 s each on 16 vCPUs (AMD EPYC).", "rev-vdW-DF2 force constants of an adsorbate by finite differences in the DFT code (90 atoms): 470 s on 16 vCPUs (AMD EPYC)."]}